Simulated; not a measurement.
{"reaction": "[RuF₂(OH)₂(H₂O)₂] + e⁻ ⇌ [RuF₂(OH)₂(H₂O)₂]⁻", "what": "Reduction of Ru(IV) with 2 × fluoride, at a net charge of 0, to Ru(III), with no proton", "ligand": {"name": "fluoride", "as_a_neutral_molecule": "HF", "SMILES_without_its_movable_protons,_and_with_its_donors_numbered": "[F-:1]"}, "about": "An equilibrium in water at 25 °C and infinite dilution, of the sort that decides what wet etches, cleans and polishes dissolve and keep in solution. A complex here has one central atom, and is given in its lowest form found, with whatever number of bound waters that has. Ions and ligands are crossed to fill series, so many of these species would really precipitate, polymerise or react further, or form too slowly to be seen, and none of that is considered.", "series": ["Reduction of M(IV) with 2 × fluoride, at a net charge of 0, to M(III), with no proton", "Reduction of Ru(IV) with 2 × L, at a net charge of 0, to Ru(III), with no proton", "Reduction of Ru(IV) with n × fluoride, at a net charge of 0, to Ru(III), with no proton", "Reduction of Ru(IV) with 2 × fluoride, at a net charge of q, to Ru(III), with no proton"], "method": {"solvent": "There are two models of the water, both inside a continuum. The fuller one gives each solute 12 explicit outer waters, beyond any that are bound to its centre. The other has no outer waters. The continuum has no hydrogen bonds, and hydrates small or highly charged ions too weakly, so without outer waters a reaction that neutralises charge is often too favourable by many powers of ten.", "structures": "The learned potential OrbMol-v2, with a cheap continuum and corrections from DFT, searched the number of bound waters, the donors, the protons' places, the shape and the conformation. The lowest forms were then relaxed in B3LYP-D4 by PySCF, in C-PCM water with SMD's radii, with def2-SVP on H to F, def2-TZVP on heavier atoms (less the main groups' f functions), and diffuse functions on N, chalcogens and halogens. They were ranked by their free energy in ωB97M-V, the main method, less 8 kJ/mol for each bound water, which is our estimate of its gain from outer waters. The lowest was given outer waters, as were any close second and any likely form with one or two more bound waters, which may last only among outer ones. The lowest of those was then taken, by that method and the potential's vibrations, or by DFT's own where those were in doubt. It's used in every method. The model with no outer waters uses the form from which that cluster was begun, which needn't be its own lowest. Except under its clusters, a species is described below as it is with no outer waters.", "outer_waters": "The learned potential searched about 250 arrangements of the outer waters on that form, and B3LYP-D4 relaxed the whole of the likeliest cluster in which the solute keeps its protons and ligands. Its vibrations are from one-sided differences of DFT's forces, less the potential's estimate of their anharmonic error. A solute X has the chemical potential of X(H₂O)₁₂, less that of (H₂O)₁₂ at a twelfth of the liquid's concentration. One minimum so stands for the liquid's many arrangements. Bound waters may come off as it relaxes, which leaves more than 12 outer ones, and those further ones are subtracted at water's own chemical potential. The solute's conformation isn't searched again among the waters, so it may keep an inner hydrogen bond that they would really open. A free ligand, or an ion with only water's ligands, usually has the mean of two or three independent searches. Any CCSD(T) value with outer waters is ωB97M-V's, plus what CCSD(T) changes in the reaction without them, in which each proton is for this counted as H₃O⁺ less H₂O. There is none if a species has another form among the waters.", "free_energies": "All methods share the terms for nuclear motion: a rigid rotor with B3LYP-D4's unscaled harmonic vibrations, from differences of its forces, with Grimme's free-rotor entropy for modes under about 100 cm⁻¹. Small imaginary wavenumbers, which waters' nearly free turns often give, count as real. The terms include the spin's multiplicity and the symmetry number, which for a complex and its clusters is that of its donors on the nearest ideal polyhedron, halved if it's chiral and its ligand isn't. A linear complex has the whole molecule's, if that is larger. Other forms, conformers and orbital degeneracy aren't counted. Solutes are at 1 mol/L, and water is the pure liquid.", "stand_ins": "So it searched again, with a closed-shell element standing in for the centre, for the forms and outer waters of [RuF₂(OH)₂(H₂O)₂]⁻. DFT relaxed both results with the real element, and the second was taken if it was clearly lower or a new form.", "energies": "Final energies are single points by PySCF, in the def2-TZVPD basis with density fitting, in SMD's continuum of water at 25 °C, with SMD18's radii for Br and I and at least 2 Å for each metal. Elements past Kr have def2's scalar-relativistic core potentials, and there is no other relativity, no spin–orbit coupling and no counterpoise correction. The second continuum is C-PCM, with 1.2 times the van der Waals radii (1.32 Å for H, and at least 2.4 Å for metals) and no surface tensions. The values in a vacuum are on the same structures. There most ions with two or more negative charges don't bind their last electrons, which only the basis holds in. Open shells are unrestricted. Several fillings of the centre's open shell were tried where its levels lie close.", "water": "With outer waters, a water molecule's chemical potential is the step from (H₂O)₁₂ to (H₂O)₁₃, by the means of about 16 searches of each. Without them, it's that of one molecule in the continuum, at 55.34 mol/L.", "protons": "With outer waters, the proton's chemical potential is calculated, as the step from (H₂O)₁₂ to H⁺(H₂O)₁₂. Without them it isn't calculated: its hydration free energy is −1112.5 kJ/mol, which Tissandier and colleagues derived from measurements (as given by Kelly, Cramer and Truhlar, J. Phys. Chem. B 111, 408).", "electrons": "The electron is at the standard hydrogen electrode, with H₂ gas at 1 bar calculated in the same method.", "properties": "Charges, spins and Wiberg's bond orders are of ωB97M-V's orbitals in SMD, in intrinsic atomic orbitals that are built on the free atoms' Hartree–Fock orbitals. The frontier levels are that calculation's too, where the lowest empty one is often a diffuse state, and the dipole is about the centre of mass.", "tests": "Of 464 species that were searched again with twice the starts, 13 came out over 14 kJ/mol lower with outer waters, which is 2.5 powers of ten in a constant, and 13 as much higher. The largest fall was 25 kJ/mol. Of 925 searches of outer waters on ions that had several, 1 ended over 25 kJ/mol above their middle one, or the lower of two. Such a stray is left out, but wouldn't be noticed in a complex with a ligand, which nearly always has only one. In 189 reactions with no outer waters, ωB97M-V/def2-QZVPPD was 2.9 kJ/mol from the main method on average (4.2% of their free energies' mean size). In 189 reactions with no outer waters, ωB97M-V by Psi4 was 0.9 kJ/mol from the main method on average (1.3% of their free energies' mean size).", "runs": "The runs below include those on rival forms, whose warnings needn't apply to the forms that are used."}, "results": [{"model": "with 12 outer waters", "equation": "[RuF₂(OH)₂(H₂O)₂] + e⁻ ⇌ [RuF₂(OH)₂(H₂O)₂]⁻", "known_error": "Against 76 potentials that were measured, or follow from measured constants, ωB97M-V's values with 12 outer waters were 0.20 V off on average (34% of their mean size), with a mean error of +0.12. The other methods' average misses were: PBE0-D3(BJ) 0.19, r²SCAN-D4 0.31, CCSD(T) 0.08 (on 12). Between like-charged cases that differ only in the ion or the ligand, the 104 changes were off by 35% of their measured mean size, and 96% of the 83 of 0.2 V or more had the right sign. Within one oxidation state, the 46 changes were off by 14% of their measured mean size, and 100% of the 35 of 0.2 V or more had the right sign. The check of ωB97M-V, whose marks were 0.3 V, 50% and 85%, was passed. For the 5 with this case's charges, the mean error was +0.05, with a standard deviation of 0.33. Too few have this ion or this ligand to give an error for those.", "scatter": "Independent searches of one solute's outer waters scatter by about 6 kJ/mol, which here is a standard deviation of about 0.08 in the value.", "standard potential against the hydrogen electrode, in V": {"ωB97M-V": 0.69, "PBE0-D3(BJ)": 0.41, "r²SCAN-D4": 0.01}, "agreement": "The 3 methods agree in sign, and span 0.68, or 99% of ωB97M-V's value. They share the structures and the model of the water, whose errors aren't in that spread."}, {"model": "with no outer waters", "equation": "[RuF₂(OH)₂(H₂O)₂] + e⁻ ⇌ [RuF₂(OH)₂(H₂O)₂]⁻", "known_error": "Against 76 potentials that were measured, or follow from measured constants, ωB97M-V's values with no outer waters were 0.47 V off on average (83% of their mean size), with a mean error of +0.43. The other methods' average misses were: PBE0-D3(BJ) 0.36, r²SCAN-D4 0.27, LC-ωPBE-D3(BJ) 0.44, CCSD(T) 0.29 (on 12). Between like-charged cases that differ only in the ion or the ligand, the 104 changes were off by 29% of their measured mean size, and 99% of the 83 of 0.2 V or more had the right sign. Within one oxidation state, the 46 changes were off by 18% of their measured mean size, and 100% of the 35 of 0.2 V or more had the right sign. The check of ωB97M-V, whose marks were 0.3 V, 50% and 85%, was missed. For the 5 with this case's charges, the mean error was +0.32, with a standard deviation of 0.23. Too few have this ion or this ligand to give an error for those.", "standard potential against the hydrogen electrode, in V": {"ωB97M-V": 0.34, "PBE0-D3(BJ)": -0.17, "r²SCAN-D4": -0.54, "LC-ωPBE-D3(BJ)": 0.05}, "agreement": "The 4 methods differ in sign, and span 0.88, or 259% of ωB97M-V's value. They share the structures and the model of the water, whose errors aren't in that spread.", "in_another_continuum": {"ωB97M-V in C-PCM": 0.28}}], "free_energy's_parts_kJ_per_mol, with H₂ as the reductant": {"ωB97M-V energy in a vacuum": 1315.7, "ωB97M-V SMD solvation": -211.4, "the protons' cited hydration": -1112.5, "B3LYP-D4 nuclear motion, with spin and symmetry": -24.5, "total with no outer waters": -32.7, "ωB97M-V change to the model with outer waters": -33.4, "total with 12 outer waters": -66.1}, "species": [{"species": "[RuF₂(OH)₂(H₂O)₂]", "spin": "triplet", "spins_tried": ["triplet", "singlet"], "ωB97M-V_⟨S²⟩": 2.009, "coordination_number": 6, "shape": "octahedral", "opposite_each_other": ["F and F", "H₂O and OH", "H₂O and OH"], "bonds_to_the_centre": [{"donor": "F", "B3LYP-D4_lengths_Å": [1.915, 1.916], "ωB97M-V_bond_orders": [0.54, 0.53]}, {"donor": "OH", "B3LYP-D4_lengths_Å": [1.911, 1.916], "ωB97M-V_bond_orders": [0.77, 0.76]}, {"donor": "H₂O", "B3LYP-D4_lengths_Å": [2.137, 2.141], "ωB97M-V_bond_orders": [0.26, 0.25]}], "ωB97M-V_charges_e": {"Ru": 1.74, "F, on average": -0.61, "H₂O, on average": 0.18, "OH, on average": -0.44}, "ωB97M-V_spin_on_the_centre": 1.61, "most_positive_proton": {"on": "O", "ωB97M-V_charge_e": 0.445, "B3LYP-D4_bond_length_Å": 0.973}, "ωB97M-V_levels_eV": {"highest filled": -10.059, "lowest empty": -1.029}, "ωB97M-V_dipole_D": 10.52, "ωB97M-V_SMD_solvation_energy_kJ_per_mol": -186.5, "B3LYP-D4_zero_point_energy_kJ_per_mol": 217.3, "symmetry_number": 2, "searched": {"relaxations by the learned potential": 264, "constitutions ranked by DFT": 25, "forms that DFT began to relax": 12}, "other_forms": [{"form": "[RuF₂(OH)₂(H₂O)₂]", "spin": "singlet", "shape": "octahedral", "donors": {"F": 2, "OH": 2, "H₂O": 2}, "free_energy_above_it_with_no_outer_waters_kJ_per_mol": {"ωB97M-V": 36.7, "PBE0-D3(BJ)": 50.9, "r²SCAN-D4": 53.9, "LC-ωPBE-D3(BJ)": 54.1}}], "B3LYP-D4_harmonic_wavenumbers_cm⁻¹": "148 152 170 183 199 203 215 228 243 255 280 359 365 366 401 511 517 527 542 610 637 728 751 977 1059 1592 1611 3717 3720 3722 3745 3793 3796", "B3LYP-D4_atoms_Å": "Ru 0.000 0.000 0.000; F -1.039 -0.063 -1.607; F 0.931 -0.170 1.667; O -1.804 -0.473 1.044; O 1.586 0.519 -0.941; O -0.389 1.847 0.298; O 0.373 -2.085 -0.316; H -1.814 -1.324 1.516; H 2.068 -0.258 -1.272; H 0.318 2.393 -0.091; H -2.092 0.200 1.687; H -0.059 -2.686 0.315; H 1.311 -2.343 -0.338", "its_clusters_with_outer_waters": [{"hydrogen_bonds_given_to_the_outer_waters": 5, "hydrogen_bonds_taken_from_them": 4, "ωB97M-V_charge_on_them_e": 0.14, "B3LYP-D4_bonds_to_the_centre_Å": {"F": [1.902, 1.931], "OH": [1.935, 1.947], "H₂O": [2.09, 2.094]}, "ωB97M-V_chemical_potential_less_that_with_no_outer_waters_kJ_per_mol": -28.6}], "the_first_cluster's_B3LYP-D4_atoms_Å": "Ru 0.000 0.000 0.000; F -1.253 -0.348 -1.427; F 1.175 0.195 1.483; O -1.528 -0.393 1.377; O 1.395 0.416 -1.274; O -0.510 1.878 0.060; O 0.518 -2.024 -0.048; H -1.707 -1.362 1.460; H 1.928 -0.364 -1.502; H 0.130 2.431 -0.440; H -2.419 0.055 1.207; H -0.181 -2.593 0.365; H 0.689 -2.392 -0.975; O -1.704 -3.070 1.042; H -2.287 -3.026 0.238; H -1.949 -3.862 1.543; O -3.751 2.911 2.601; H -4.091 3.091 3.491; H -2.758 2.906 2.675; O 1.565 3.082 -1.496; H 1.678 2.104 -1.582; H 1.243 3.376 -2.361; O -1.591 -3.857 -3.215; H -1.698 -4.812 -3.087; H -2.192 -3.438 -2.553; O -5.203 -0.979 -0.933; H -4.913 -0.488 -0.137; H -4.988 -0.353 -1.666; O -1.054 2.818 2.536; H -0.834 2.494 1.622; H -0.635 3.689 2.603; O -4.369 0.859 -2.843; H -3.754 0.445 -3.467; H -3.805 1.427 -2.265; O -2.942 2.393 -1.069; H -2.030 2.245 -0.713; H -3.272 3.223 -0.648; O -2.927 -2.465 -1.268; H -3.822 -2.052 -1.169; H -2.324 -1.693 -1.346; O -3.846 0.727 0.915; H -3.978 1.387 1.633; H -3.612 1.289 0.135; O -4.026 4.494 0.353; H -3.981 4.033 1.225; H -3.479 5.287 0.459; O 0.874 -2.940 -2.470; H 0.007 -3.323 -2.765; H 1.511 -3.668 -2.527"}, {"species": "[RuF₂(OH)₂(H₂O)₂]⁻", "spin": "doublet", "spins_tried": ["doublet", "quartet"], "ωB97M-V_⟨S²⟩": 0.752, "coordination_number": 6, "shape": "octahedral", "opposite_each_other": ["F and F", "H₂O and H₂O", "OH and OH"], "bonds_to_the_centre": [{"donor": "F", "B3LYP-D4_lengths_Å": [2.014, 2.014], "ωB97M-V_bond_orders": [0.4, 0.4]}, {"donor": "OH", "B3LYP-D4_lengths_Å": [2.016, 2.017], "ωB97M-V_bond_orders": [0.52, 0.52]}, {"donor": "H₂O", "B3LYP-D4_lengths_Å": [2.124, 2.124], "ωB97M-V_bond_orders": [0.29, 0.29]}], "ωB97M-V_charges_e": {"Ru": 1.4, "F, on average": -0.73, "H₂O, on average": 0.17, "OH, on average": -0.64}, "ωB97M-V_spin_on_the_centre": 0.87, "most_positive_proton": {"on": "O", "ωB97M-V_charge_e": 0.434, "B3LYP-D4_bond_length_Å": 0.973}, "ωB97M-V_levels_eV": {"highest filled": -8.167, "lowest empty": 0.775}, "ωB97M-V_dipole_D": 0.03, "ωB97M-V_SMD_solvation_energy_kJ_per_mol": -397.8, "B3LYP-D4_zero_point_energy_kJ_per_mol": 210.1, "symmetry_number": 4, "searched": {"relaxations by the learned potential": 528, "constitutions ranked by DFT": 27, "forms that DFT began to relax": 27}, "other_forms": [{"form": "[RuF₂(OH)₂]⁻", "spin": "quartet", "shape": "square planar", "donors": {"F": 2, "OH": 2}, "free_energy_above_it_with_no_outer_waters_kJ_per_mol": {"ωB97M-V": 4.4, "PBE0-D3(BJ)": -29.6, "r²SCAN-D4": -41.8, "LC-ωPBE-D3(BJ)": -16.2}}], "B3LYP-D4_harmonic_wavenumbers_cm⁻¹": "107 115 121 145 163 165 188 215 216 223 228 252 351 387 399 434 436 456 519 581 599 673 724 807 858 1595 1596 3719 3721 3778 3780 3788 3789", "B3LYP-D4_atoms_Å": "Ru 0.000 0.000 0.000; F -1.265 1.346 0.801; F 1.261 -1.348 -0.805; O -1.507 -0.690 -1.328; O -0.536 -1.344 1.404; O 1.510 0.689 1.326; O 0.536 1.345 -1.403; H -1.228 -1.513 -1.767; H 1.265 1.901 -1.088; H -1.260 -1.904 1.087; H 1.240 1.518 1.759; H 1.657 0.063 2.057; H -1.659 -0.059 -2.053", "its_clusters_with_outer_waters": [{"hydrogen_bonds_given_to_the_outer_waters": 4, "hydrogen_bonds_taken_from_them": 7, "ωB97M-V_charge_on_them_e": -0.27, "B3LYP-D4_bonds_to_the_centre_Å": {"F": [1.998, 2.04], "OH": [2.018, 2.019], "H₂O": [2.106, 2.119]}, "ωB97M-V_chemical_potential_less_that_with_no_outer_waters_kJ_per_mol": -69.1}], "the_first_cluster's_B3LYP-D4_atoms_Å": "Ru 0.000 0.000 0.000; F -1.082 1.675 -0.132; F 1.111 -1.708 0.111; O -1.345 -0.937 -1.342; O -1.155 -0.685 1.507; O 1.324 0.947 1.335; O 1.184 0.641 -1.503; H -0.904 -1.716 -1.760; H 1.988 1.042 -1.138; H -1.938 -1.128 1.144; H 0.877 1.663 1.864; H 1.713 0.331 2.024; H -1.641 -0.346 -2.092; O 0.358 -2.949 -2.125; H 0.722 -2.686 -1.248; H 0.845 -2.358 -2.753; O 0.053 -2.220 3.313; H 0.188 -3.098 2.928; H -0.419 -1.692 2.604; O -2.144 0.696 -3.300; H -2.225 0.246 -4.154; H -1.363 1.304 -3.394; O 0.648 -5.622 -2.702; H 0.531 -4.664 -2.494; H -0.254 -5.967 -2.786; O 0.051 2.274 -3.250; H 0.602 2.250 -4.046; H 0.524 1.691 -2.583; O 2.297 -0.631 3.234; H 1.570 -1.296 3.310; H 3.082 -1.117 2.887; O 3.678 -1.457 -0.444; H 3.819 -0.552 -0.760; H 2.706 -1.511 -0.268; O -1.943 1.024 3.342; H -1.643 0.322 2.683; H -2.052 0.572 4.191; O 1.676 -1.007 -3.530; H 1.168 -0.656 -4.276; H 1.513 -0.362 -2.780; O -3.360 2.188 1.165; H -2.551 2.002 0.635; H -3.112 1.856 2.049; O 4.512 -1.875 2.127; H 4.305 -1.697 1.174; H 5.322 -1.374 2.308; O 0.060 2.786 2.856; H -0.679 2.200 3.160; H 0.575 2.981 3.654"}], "run_times": ["a search by a learned potential (OrbMol-v2, with a cheap continuum), with single points and forces by B3LYP-D4 in C-PCM water in PySCF, 4 runs (13 to 16 atoms): 135 to 481 s each on 8 vCPUs (AMD EPYC).", "relaxation of the likeliest forms by B3LYP-D4 in C-PCM water, in PySCF, 6 runs (10 to 16 atoms): 187 to 785 s each on 8 vCPUs (AMD EPYC).", "a search by a learned potential (OrbMol-v2, with a cheap continuum), with single points by B3LYP-D4 in C-PCM water in PySCF (3 atoms): 18 s on 8 vCPUs (AMD EPYC).", "relaxation of the likeliest forms by B3LYP-D4 in C-PCM water, in PySCF (3 atoms): 17 s on 4 vCPUs (AMD EPYC).", "vibrations by B3LYP-D4 in C-PCM water, in PySCF, 3 runs (2 to 7 atoms): 5 to 106 s each on 4 vCPUs (AMD EPYC).", "def2-TZVPD single points in PySCF, in four functionals in SMD water, and in ωB97M-V also in C-PCM and a vacuum, 16 runs (2 to 13 atoms): 5 to 479 s each on 4 vCPUs (AMD EPYC, Intel Xeon).", "vibrations by B3LYP-D4 in C-PCM water, in PySCF, 3 runs (13 atoms): 125 to 208 s each on 16 vCPUs (AMD EPYC, Intel Xeon).", "a search of outer waters by a learned potential (OrbMol-v2, with a cheap continuum), 2 runs (49 atoms): 511 to 674 s each on 32 vCPUs (Intel Xeon).", "relaxation with outer waters by B3LYP-D4 in C-PCM water, in PySCF, 3 runs (49 atoms): 962 to 1,314 s each on 16 vCPUs (AMD EPYC, Intel Xeon).", "vibrations with outer waters by B3LYP-D4 in C-PCM water, in PySCF, 6 runs (49 atoms): 1,144 to 2,109 s each on 32 vCPUs (AMD EPYC, Intel Xeon).", "def2-TZVPD single points in PySCF, in three functionals in SMD water, 2 runs (49 atoms): 1,451 to 1,619 s each on 16 vCPUs (Intel Xeon).", "a search by a learned potential (OrbMol-v2, with a cheap continuum and a closed-shell stand-in for the centre), with single points and forces by B3LYP-D4 in C-PCM water in PySCF, 2 runs (13 atoms): 131 to 261 s each on 8 vCPUs (AMD EPYC, Intel Xeon).", "a search of outer waters by a learned potential (OrbMol-v2, with a cheap continuum), with a closed-shell stand-in for the centre (49 atoms): 1,026 s on 32 vCPUs (AMD EPYC).", "relaxation by B3LYP-D4 in C-PCM water, in PySCF (2 atoms): 17 s on 4 vCPUs (AMD EPYC)."]}